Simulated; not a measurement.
{"formula": "Zn2InGaO5", "space_group": "P6_3/mmc", "property": "spin–orbit splittings at the band edges", "method": {"name": "r²SCAN with spin–orbit coupling", "program": "dft", "known_error": "In our tests on 11 semiconductors with no atom heavier than tellurium, r²SCAN's split-off energies were typically 5% under the measured ones (in Carrier and Wei, arXiv:cond-mat/0403409), while its gaps are usually too narrow, and its spin splittings have had only one test against measurement (Sakano et al., arXiv:1205.3005)."}, "notes": ["The bands, and so the gap, were made self-consistent with spin–orbit coupling, with no atom moved.", "The crystal has an inversion, which with time reversal keeps every level twofold, so no band's spins are split.", "The remaining notes are on the crystal's structure and ground state.", "The gap of an oxide of Zn, Cd, In or tetravalent Sn in r²SCAN is often half the real one."], "values": {"r²SCAN_gap_without_the_coupling_eV": 1.82, "r²SCAN_gap_with_the_coupling_eV": 1.8, "valence_top_at": "Γ", "conduction_bottom_at": "Γ", "valence_spin_splitting_meV": 0, "valence_spin_splitting_coefficient_α_eV_Å": 0, "conduction_spin_splitting_meV": 0, "conduction_spin_splitting_coefficient_α_eV_Å": 0}, "measured": ["Measured: band gap 3.16 eV (powder, diffuse reflectance).", "Measured: band gap 3.23 eV (powder, optical gap)."], "structure": {"cell": {"a": 3.3, "c": 22.371}, "sites": [["Zn", "4f", "1/3", "2/3", 0.1357], ["In", "2a", 0, 0, 0], ["Ga", "2b", 0, 0, 0.25], ["O", "2c", "1/3", "2/3", 0.25], ["O", "4e", 0, 0, 0.1623], ["O", "4f", "1/3", "2/3", 0.0482]], "relaxed_in": "r²SCAN", "starting_structure": "a calculated one from the Materials Project"}, "ground_state": {"method": "r²SCAN", "program": "dft", "energy_above_hull_meV_per_atom": 16, "magnetic_order": "none"}, "notes_on_the_results": {"notes": ["Without the coupling, neither edge is a threefold level that lies clear of the other bands, so no split-off energy is given."]}, "run_times": {"this_property": ["r²SCAN+SOC single point with band energies (18 atoms, 49 k-points, with a search for the band edges): 57 s on 16 vCPUs (AMD EPYC)."]}}